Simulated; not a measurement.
{"formula": "CoGe(BO3)2", "space_group": "R-3", "property": "effective masses", "method": {"name": "r²SCAN+U without spin–orbit coupling or phonons, as the bare bands' conductivity masses, averaged over each edge's carriers at 300 K", "program": "The DFT code and BoltzTraP2 26.3.1"}, "notes": ["A carrier's mass is the harmonic mean over directions.", "The distance to the next band is the least at one k-point, among the states within 0.1 eV of the edge.", "A density-of-states mass is that of one band with both spins which would hold as many carriers.", "The moments are held in their order, which a real crystal may have lost at 300 K. Another order, even of nearly the same energy, can halve or double a heavy mass.", "Values are capped at 50 mₑ. A heavier mass is only rough, and the interpolation's noise can make it far too light.", "These masses can depend strongly on the U, and with the same U two codes differed by a quarter in one of our tests. Real carriers in such a crystal may hop as small polarons, which are left out.", "Coordinates of k are in the reciprocal axes of the conventional cell.", "The remaining notes are on the crystal's structure and ground state.", "In our tests on oxides, the gap in r²SCAN with a U missed measured ones by 0.5 eV on average, and was about as often too wide as too narrow.", "r²SCAN+U can choose the wrong magnetic order, or give one to a crystal that really has none."], "caution": "Some of these results are doubtful; see the notes after them.", "structure": {"cell": {"a": 4.59, "c": 14.389}, "sites": [["Co", "3a", 0, 0, 0], ["Ge", "3b", 0, 0, 0.5], ["B", "6c", 0, 0, 0.2421], ["O", "18f", 0.0243, 0.3111, 0.2439]], "relaxed_in": "r²SCAN+U (U = 2.3 eV on Co)", "starting_structure": "a calculated one from the Alexandria database"}, "values": {"electron_mass_mₑ": 28, "electron_masses_by_direction_mₑ": {"in the ab plane": 22, "along c": "over 50"}, "electron_density_of_states_mass_mₑ": 19, "effective_density_of_conduction_states_at_300_K_per_cm3": 2e+21, "conduction_bottom_at": "zone-boundary point k = (0, 0.5, 1)", "distance_to_the_next_conduction_band_of_its_spin_eV": 0.78, "distance_to_the_conduction_bottom_of_the_other_spin_eV": 0.74, "hole_mass_mₑ": 10, "hole_masses_by_direction_mₑ": {"in the ab plane": 7.8, "along c": 29}, "hole_density_of_states_mass_mₑ": 20, "effective_density_of_valence_states_at_300_K_per_cm3": 2.2e+21, "valence_top_at": "zone-boundary point k = (0, 0.5, 1)", "distance_to_the_next_valence_band_of_its_spin_eV": 0.0, "distance_to_the_valence_top_of_the_other_spin_eV": 0.15}, "ground_state": {"method": "r²SCAN+U", "program": "dft", "energy_above_hull_meV_per_atom": 12, "magnetic_order": "ferromagnetic", "kind_of_order_is_decided_in_this_method": false}, "notes_on_the_results": {"notes": ["Electrons, whose edge lies at the zone-boundary point k = (0, 0.5, 1): 22.1 mₑ in the ab plane and 56 along c, with a harmonic mean of 27.7. Their density-of-states mass, that of one band with both spins which would hold as many carriers as all their valleys do, is 18.6 mₑ. At the edge's own wavevector, the next band of its spin lies 1.01 eV higher. Among the states within 0.1 eV of the edge, that vertical distance falls to about 0.78 eV. The other spin's edge lies about 0.74 eV higher.", "The remaining notes are on the crystal's structure and ground state.", "The magnetic order is undecided, since the lowest states are too close to rank with confidence."], "on_the_method": {"known_error": "We have no test on magnets or on bands as narrow as its electrons' and holes', whose masses depend strongly on the functional and the U, and whose real carriers often hop as small polarons."}}, "run_times": {"this_property": ["r²SCAN+U single point with band energies, 5 runs (10 atoms, 8×8×8 k-mesh, spin-polarised): from 11 s (bands at 114 k-points) to 21 s (bands at 218 k-points) on 16 vCPUs (AMD EPYC), summing to 81 s.", "BoltzTraP2, band interpolation and Boltzmann transport (10 atoms, 5 bands, 587 irreducible k-points): 14 s on 4 vCPUs (AMD EPYC).", "Together these used 23 vCPU-minutes."]}}